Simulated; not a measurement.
{"formula": "LaSCl", "space_group": "P4/nmm", "property": "effective masses", "method": {"name": "r²SCAN+rVV10 without spin–orbit coupling or phonons, as the bare bands' conductivity masses, averaged over each edge's carriers at 300 K", "program": "The DFT code and BoltzTraP2 26.3.1", "known_error": "In our tests against HSE06 with spin–orbit coupling, r²SCAN's mean masses were 8% off for the electrons of 12 semiconductors and 13% off for the holes of nine, which were mostly too light."}, "notes": ["A carrier's mass is the harmonic mean over directions.", "The distance to the next band is the least at one k-point, among the states within 0.1 eV of the edge.", "Coordinates of k are in the reciprocal axes of the conventional cell.", "The remaining notes are on the crystal's structure and ground state.", "The gap in r²SCAN+rVV10 is typically 20 to 30% too narrow, by our tests."], "values": {"electron_mass_mₑ": 1.6, "electron_masses_by_direction_mₑ": {"in the ab plane": 1.2, "along c": 4.1}, "electron_density_of_states_mass_mₑ": 3.0, "effective_density_of_conduction_states_at_300_K_per_cm3": 1.3e+20, "conduction_bottom_at": "Γ", "distance_to_the_next_conduction_band_eV": 0.05, "hole_mass_mₑ": 1.0, "hole_masses_by_direction_mₑ": {"in the ab plane": 0.72, "along c": 5.5}, "hole_density_of_states_mass_mₑ": 4.0, "effective_density_of_valence_states_at_300_K_per_cm3": 2e+20, "valence_top_at": "near k = (0.21, 0.21, 0.5)", "distance_to_the_next_valence_band_eV": 0.0}, "structure": {"origin_choice": 2, "cell": {"a": 4.85, "c": 6.892}, "sites": [["La", "2c", 0.25, 0.25, 0.2163], ["S", "2a", 0.75, 0.25, 0], ["Cl", "2b", 0.75, 0.25, 0.5]], "relaxed_in": "r²SCAN+rVV10", "starting_structure": "a calculated one from the Materials Project"}, "ground_state": {"method": "r²SCAN+rVV10", "program": "dft", "energy_above_hull_meV_per_atom": 29, "magnetic_order": "none"}, "notes_on_the_results": {"notes": ["The remaining notes are on the crystal's structure and ground state.", "The crystal's relaxation began in space group Pbcm with 72 atoms in the primitive cell, and ended within 0.03 Å of the higher symmetry of space group P4/nmm.", "Another structure of this formula, one built by analogy with a form of DySCl, in space group P2_1/c, lies 18 meV per atom below the crystal."]}, "run_times": {"this_property": ["r²SCAN+rVV10 single point with band energies, 3 runs (6 atoms, 64 k-points): from 6 s (bands at 2 k-points) to 10 s (bands at 42 k-points) on 4 vCPUs (Intel Xeon), summing to 23 s.", "r²SCAN+rVV10 single point with band energies, 4 runs (6 atoms, 64 k-points): from 8 s (bands at 248 k-points) to 12 s (bands at 320 k-points) on 16 vCPUs (Intel Xeon), summing to 41 s.", "BoltzTraP2, band interpolation and Boltzmann transport (6 atoms, 7 bands, 491 irreducible k-points): 17 s on 4 vCPUs (AMD EPYC).", "Together these used 14 vCPU-minutes."]}}